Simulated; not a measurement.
{"capacitor": "A film of wurtzite GaN (0001), 8 cation planes thick, at the polar bulk's lattice, between V(110) electrodes", "model": "It's a periodic stack at 0 K, which starts as one domain with abrupt, coherent interfaces, though the search may move their outermost anions. One slab of the electrode joins the film's top to the next image's bottom, which shorts the capacitor. The cell's area is 70.1 Å², each plane has 8 of the film's cations, and the electrodes are strained onto it. Unless a change is named, the film starts stoichiometric, in whole bilayers. Polarisation is counted from the flat, layered form's, so it points to the metal-polar face.", "method": "Plane-wave PAW DFT in VASP 6.6.1 at 520 eV, with 3 irreducible k-points, Gaussian smearing of 0.15 eV and no spin. For each face the learned potential PET-MAD proposed structures, from a basin-hopping search of the registry and the outermost atoms' places, at one orientation of the electrode. Where it found several low ones, they were ranked by three DFT steps each, in a film of 6 cation planes whose middle was held as in the bulk. The whole stack's atoms and its third cell vector were then relaxed in r²SCAN+rVV10, with PET-MAD proposing the steps. Every other method is a single point on that structure. A barrier is the distance from the Fermi level to the film's band edge, extrapolated to its outermost cations along the straight line of the electrostatic potential at its middle's atoms, whose slope is the field. In a polar (001) fluorite that line is fitted with a tail from each face, which falls to 31% a plane, so its field is the one that the middle would have without the faces' distortions. r²SCAN+rVV10's edges are those of a crystal that repeats the film's middle, on a Γ-centred mesh and without spin–orbit coupling. Each other method's edges are those, moved by its difference from r²SCAN+rVV10 in the bulk. r²SCAN+rVV10, PBEsol, LDA and RPBE, whose gaps are too small, are each self-consistent in the whole stack. The values with HSE06's edges keep r²SCAN+rVV10's potential and Fermi level in the stack. The polarisation is the Berry phase of the crystal that repeats the middle, and the displacement field adds the electrons' response to the film's field, by PBEsol's optical permittivity. A layer's offset is null where it lacks a fifth or more of the bulk's anions. A contact is a pair within 1.2 times the sum of its covalent radii, and isn't a bond where anions lie between two metals.", "known_errors": "These ideal interfaces miss our marks against measured ones, which are rough, oxidised and full of defects. Our 52 barriers with HSE06's edges are a mean of 0.6 eV (28%) off, counting three that we couldn't calculate as wholly wrong, and their changes between electrodes 0.47 eV (94%), with 71% of signs right. In GaN the Fermi level always came out too near the valence band, by up to 1.2 eV. In our own tests, HSE06 in the whole stack differed from its edges alone by a mean of 0.15 eV, and by up to 0.7 (25%). An electrode twice as thick moved two stacks' barriers by up to 0.07 eV (3%), and Quantum ESPRESSO matched VASP's PBEsol barriers to a mean of 0.01 eV (under 1%). The barriers' changes on switching also miss our mark. Eight are a mean of 0.7 eV (130%) from measured ones, which is worse than guessing no change. SrRuO₃'s screening length on BaTiO₃ is 2.1 and 3.4 times two measured ones. An electrode twice as thick moved two stacks' changes by 0.05 eV (14 and 10%). Faces of nearly the same energy can have very different barriers, and the search can miss a lower one. Between HfO₂, Hf₀.₅Zr₀.₅O₂ and ZrO₂ on one electrode, beyond the usual shift between those films, 30% of the barriers differed by over 0.25 eV (14% of their mean), and the worst by 2.5 eV, which can reverse the change on switching. So such a difference may come from the face that was found, and not from the film or electrode.", "numerical_checks": "The relaxation took 8 DFT points, and left a largest force of 0.029 eV/Å. A single point with spin ended with moments of up to 0.57 µB, on V, and an energy 0.020 eV a cell lower. A finer k-mesh moves PBEsol's barriers by up to 0.002 eV (0.1% of its gap), and the voltage across the film from 1.051 to 1.053 V (by 0%). Spin moves r²SCAN+rVV10's barriers by up to 0.002 eV (0.1% of its gap), and the voltage across the film from 1.185 to 1.185 V (by 0%).", "doubts": ["Some of these results are doubtful; see the notes after them."], "the_film's_bulk": {"lattice": "stress-free", "atoms_in_its_cell": 4, "that_cell's_r²SCAN+rVV10_edges_A": [3.181, 3.181, 5.181], "angles_deg": [90.0, 90.0, 120.0], "gaps_eV": {"r²SCAN+rVV10": 2.32, "PBEsol": 1.91, "LDA": 1.96, "RPBE": 2.01, "TASK": 3.0, "HSE06": 3.25}, "the_polar_phase's_r²SCAN+rVV10_polarisation_across_the_film_uC_per_cm2": 133.9, "its_PBEsol_optical_permittivity": 5.9}, "the_electrodes": {"crystal": "bcc V", "face": "V(110)", "r²SCAN+rVV10_bulk_a_b_c_A": [2.979, 2.979, 2.979], "principal_strains_to_fit_the_film_percent": [4.1, -2.4], "atomic_planes": 5, "atoms_in_its_first_plane": {"V": 11}}, "polarised_upwards": {"outcome": "It stays polar, with 102% of the bulk's polarisation across its middle.", "between_the_outermost_cation_planes_A": 18.17, "barriers_at_the_bottom_and_top_eV": {"HSE06's edges on r²SCAN+rVV10's line-up": {"for_electrons": [0.39, 1.57], "for_holes": [2.84, 1.65]}, "r²SCAN+rVV10": {"for_electrons": [0.01, 1.2], "for_holes": [2.28, 1.09]}, "PBEsol": {"for_electrons": [-0.15, 0.9], "for_holes": [2.03, 0.98]}, "LDA": {"for_electrons": [-0.09, 0.95], "for_holes": [2.03, 0.99]}, "RPBE": {"for_electrons": [-0.11, 0.97], "for_holes": [2.09, 1.02]}, "PBEsol_on_a_finer_k-mesh": {"for_electrons": [-0.15, 0.9], "for_holes": [2.03, 0.98]}, "r²SCAN+rVV10_with_spin": {"for_electrons": [0.01, 1.2], "for_holes": [2.27, 1.09]}}, "r²SCAN+rVV10_in_the_middle": {"upward_polarisation_of_its_structure_at_no_field_uC_per_cm2": 136.7, "upward_displacement_field_uC_per_cm2": 140.1, "strain_across_the_film_percent": 0.1}, "r²SCAN+rVV10_cation_planes_from_the_bottom": {"height_A": [0.0, 2.59, 5.18, 7.77, 10.37, 12.96, 15.57, 18.17], "cations'_offset_above_their_layer's_anions_A": [1.52, 0.65, 0.65, 0.65, 0.65, 0.65, 0.67, -0.43], "that_offset_in_the_bulk_A": [0.64, 0.64, 0.64, 0.64, 0.64, 0.64, 0.64, 0.64], "states_at_the_Fermi_level_per_eV_and_cation": [0.075, 0.0053, 0.00081, 0.0003, 0.00088, 0.0065, 0.037, 0.089], "cations'_mean_Bader_charge_e": [0.89, 1.61, 1.62, 1.62, 1.62, 1.62, 1.45, 0.55]}, "r²SCAN+rVV10_structure": {"formula": "Ga64N64V55", "cell_A": [[6.363, 0.0, 0.0], [0.0, 11.02, 0.0], [-2.867, -3.673, 31.323]], "only_these_atoms_are_printed": "those from 0.7 Å inside the outermost cations' planes to 3.7 Å outside"}}, "notes_on_the_results": {"doubts": ["In this stack, the bottom face reacted in the search and isn't abrupt, as the electrode took 5 of the film's N in each cell, against 8 of its cations in a plane.", "In this stack, the top face reacted in the search and isn't abrupt, as the electrode took 3 of the film's N in each cell, against 8 of its cations in a plane.", "In this stack, in r²SCAN+rVV10 a band edge at a face is within 0.3 eV of the Fermi level or past it, so carriers may spill into the film and screen it more than they would with the true gap."]}, "run_times": ["r²SCAN+rVV10 relaxation of the film's bulk crystal in VASP (4 atoms): 376 s on 32 vCPUs (AMD EPYC).", "r²SCAN+rVV10, PBEsol, LDA, RPBE, TASK band edges of the film's bulk crystal in VASP (4 atoms): 32 s on 32 vCPUs (AMD EPYC).", "HSE06 band edges of the film's bulk crystal in VASP (4 atoms): 191 s on 32 vCPUs (AMD EPYC).", "r²SCAN+rVV10 Berry phases and PBEsol optical permittivity of the film's bulk crystal in VASP (4 atoms): 230 s on 32 vCPUs (AMD EPYC).", "r²SCAN+rVV10 relaxation of an electrode's bulk crystal in VASP (2 atoms): 310 s on 16 vCPUs (AMD EPYC).", "search for an interface's structure with the learned potential PET-MAD, 2 runs (119 atoms): 402 to 403 s each on 32 vCPUs (AMD EPYC).", "first relaxation of a capacitor with the learned potential PET-MAD, 8 runs (151 to 183 atoms): 19 to 24 s each on 8 vCPUs (AMD EPYC, Intel Xeon).", "r²SCAN+rVV10 relaxation of a capacitor in VASP, with steps from PET-MAD, 8 runs (151 to 183 atoms): 3,380 to 10,274 s each on 32 vCPUs (AMD EPYC, Intel Xeon).", "r²SCAN+rVV10 single point of a capacitor in VASP, with Bader charges by critic2 (183 atoms): 2,638 s on 32 vCPUs (AMD EPYC).", "PBEsol, LDA, RPBE single points of a capacitor in VASP (183 atoms): 3,483 s on 32 vCPUs (AMD EPYC).", "PBEsol single point of a capacitor in VASP (183 atoms): 2,290 s on 32 vCPUs (AMD EPYC).", "r²SCAN+rVV10 single point of a capacitor with spin in VASP (183 atoms): 10,159 s on 32 vCPUs (AMD EPYC).", "single points of a capacitor in VASP, with no result: 3,889 s on 32 vCPUs (AMD EPYC).", "r²SCAN+rVV10 band edges and Berry phase of a crystal that repeats the film's middle in VASP (4 atoms): 95 s on 32 vCPUs (AMD EPYC)."]}